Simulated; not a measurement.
{"step": "Ru(dmpd)2* + H* → Ru(dmpd)* + Hdmpd*", "covered_by": "H*, 20 in the cell, or 11.8 a nm²", "abbreviations": {"dmpd": "2,4-dimethylpentadienyl, C7H11", "Hdmpd": "2,4-dimethyl-1,3-pentadiene, C7H12"}, "face": "Ru(10-15)", "about": "Part of a network of reactions for the thermal atomic layer deposition of Ru on itself. The slab was cut from the crystal at rev-vdW-DF2's lattice (a = 2.711, c = 4.276 Å), and is 7.2 Å thick, with its lowest 50% of atoms held. It has narrow (0001) terraces, between steps of both close-packed sorts. In rev-vdW-DF2's tests of this slab with Cl, CO and an adatom, a finer k-mesh than the energies' moved an energy of adsorption by up to 0.01 eV (0.6%), a wider cell (where the site was the same) by 0.01 eV (0.6%), and more held layers by 0.13 eV (7.0%), where the percentages are of those energies' mean size.", "method": "Plane-wave PAW DFT in our DFT code. rev-vdW-DF2 made the structures and vibrations, from starts that learned potentials proposed, and r²SCAN+rVV10, optB88-vdW and RPBE are single points on those structures. optB88-vdW is close kin to rev-vdW-DF2, so their agreement shows little. RPBE has no dispersion, so it binds large fragments too weakly, to the slab and to each other. A star marks what is adsorbed. Energies are electronic, with no zero-point energy unless they say so. PET-MAD ran with D3 dispersion. The slab is Ru100, with its lowest 50 atoms held, in a cell of 1.69 nm² by 30 Å, with a dipole correction. Its k-mesh is 2×2 shifted for structures and 2×2 shifted for energies, which are extrapolated from a Gaussian smearing of 0.2 eV. Each energy had a search for lower electronic states. rev-vdW-DF2's also tested for a magnet, and the other methods have spin only where it found one. In a bond or a structure the slab's atoms are marked (s) and the layer's (l), and z is from the slab's highest atom under the layer alone. Atoms count as bonded within 1.22 times the sum of their covalent radii plus 0.1 Å, and hollows of different stacking aren't told apart. Wavenumbers are with the slab held still, so by the reduced mass the stretch of a bond to one of its atoms is too low, by up to about half where that atom is much the lighter. The layer is held still too, so the stretch of a heavy atom's bond to one of its light atoms can be several times too low. The layer's copies are spectators, and whatever the equation names is added to them. Every structure has that same count, which stay whole on the slab but are arranged anew, and its energy is taken against the layer alone, as its own search arranged it, which needn't be the lowest way. What is added can squeeze the spectators into the rest of a small cell, which can cost more than on a wide face at this coverage. Only a metal atom that is added, bare or in a complex, may bond to spectators, and not if one of its ligands is their like. Any other bond to one counts as another species, and so as another step. Whether such a layer would form, or last at a process's temperature, isn't tested here. Each reactant and product is at its lowest found, in a cell of its own with the whole layer. But Ru(dmpd)2* was sought by landing the free molecule, so a lower form may lie behind a barrier. A path may pass through such a form, and the values still count from the given one.", "the_layer_alone_in_rev-vdW-DF2": {"copies_by_their_bonds": {"H to 3 Ru": 10, "H to 2 Ru": 10}}, "search": "The learned potential PET-MAD began 64 scans, tried tops in 80 further arrangements of the spectators, and refined the lowest.", "known_errors": ["Against 15 barriers of small molecules on Ru, Rh, Ir and NiAl, derived from measurements (three are those of functionals that match molecular beams, one of them RPBE), the mean absolute error was 0.41 eV (46% of the mean size) in rev-vdW-DF2, 0.50 (55%) in r²SCAN+rVV10, 0.35 (39%) in optB88-vdW and 0.16 (18%) in RPBE. On average rev-vdW-DF2 put the 7 from the gas 0.56 eV (77%) too low, the 5 splittings on the surface 0.29 eV (31%) too low and the 3 recombinations 0.28 eV (22%) too high. In rev-vdW-DF2, 29 differences between them of over 0.2 eV (0.87 on average) were 58% off, and 86% had the right sign. So rev-vdW-DF2 missed our pass mark (0.2 eV and 25%, with differences under 50% off and 85% right in sign). RPBE met it. Trends between faces are barely tested. No measured case had a halogen, a precursor or a large ligand, or was on Mo or a silicide.", "In all 26 whole reactions that were checked against tabulated enthalpies (of metal halides, carbonyls and RuO₄), all four methods put the way from the gaseous precursor to the film too far uphill, by a mean 1.6 to 1.9 eV a molecule (47% to 57% of the mean size). Their spread doesn't show this error, and how it's shared among the steps is unknown.", "That check is of clean faces. Among spectators only two values were checked, water's binding among O on Ru and CO's barrier to burning among O on Rh (with 0.44 of a layer, against the measured 0.5), and the mean absolute error was 0.18 eV (20% of the mean size) in rev-vdW-DF2, 0.33 (37%) in r²SCAN+rVV10, 0.18 (21%) in optB88-vdW and 0.27 (30%) in RPBE. These are too few for a pass.", "A lower arrangement may exist. A fragment that is no step's reactant has seldom had such a start.", "Of 161 random states and tops on covered faces, a search twice as long from another seed found one lower by over 0.1 eV for 29 (18%), by 1.12 eV at most, and only a higher one for 25. It found one for 1 of the 2 that had none.", "In 14 random cases with no spin in the narrower cells, VASP's r²SCAN+rVV10 gave the saddles' heights over their two ends within 0.008 eV of this program's on average (1.0% of their mean size), and 0.04 eV at worst."], "outcome": "Its barrier is unknown, which doesn't show that the step is slow. DFT converged no saddle on the lowest proposed path, and gave no sound estimate of its top.", "notes": ["Ru(dmpd)2* is bound differently on the clean face (Ru to 5 Ru; C to 1 Ru (×6); H to 1 Ru (×2); C to 2 Ru), so the two faces' values are of unlike states."], "doubts": ["Some of these results are doubtful; see the notes after them."], "notes_on_the_results": {"doubts": ["In rev-vdW-DF2 1 of 6 starts of Ru(dmpd)2* didn't stay as they were. The lowest of those became RuH(CH3C(CH2)CC(CH2)CH3)(dmpd)*, 0.79 eV below the given state, which may be short-lived.", "In rev-vdW-DF2 1 of 4 starts of Ru(dmpd)2* on the clean face didn't stay as they were. The lowest of those became Ru(CH3C(CH)CHC(CH2)CH3)(dmpd)* + H*, 0.27 eV below the given state, which may be short-lived."]}, "run_times": ["a search for a fragment's layers with the learned potential PET-MAD (140 atoms): 1,670 s on 16 vCPUs (AMD EPYC).", "anneals by molecular dynamics, and relaxations with a learned potential, and not DFT (120 atoms): 63 s on one shared H100.", "relaxations with a learned potential, and not DFT (120 atoms): 1 s on one shared H100.", "rev-vdW-DF2 relaxation of a slab in our DFT code, 4 runs (120 atoms): 158 to 213 s each on 16 vCPUs (AMD EPYC).", "rev-vdW-DF2 single point on a slab in our DFT code, with a search for lower electronic states, 3 runs (120 atoms): 84 to 840 s each on 16 vCPUs (AMD EPYC, Intel Xeon).", "a search for a fragment's poses with the learned potential PET-MAD (137 atoms): 2,494 s on 16 vCPUs (Intel Xeon).", "a search for a step's saddles with the learned potential PET-MAD, 2 runs (138 to 158 atoms): 6,593 to 10,593 s each on 16 vCPUs (AMD EPYC, Intel Xeon).", "a search for a fragment's poses among spectators with the learned potential PET-MAD (157 atoms): 1,672 s on 16 vCPUs (Intel Xeon).", "rev-vdW-DF2 search for a saddle and its ends in our DFT code, with the learned potential PET-MAD choosing the steps (158 atoms): 13,194 s on 16 vCPUs (Intel Xeon).", "r²SCAN+rVV10 single point on a slab in our DFT code, with a search for lower electronic states (120 atoms): 261 s on 16 vCPUs (AMD EPYC).", "optB88-vdW single point on a slab in our DFT code, with a search for lower electronic states (120 atoms): 77 s on 16 vCPUs (AMD EPYC).", "RPBE single point on a slab in our DFT code, with a search for lower electronic states (120 atoms): 51 s on 16 vCPUs (AMD EPYC).", "rev-vdW-DF2 relaxation of a held top in our DFT code, with the learned potential PET-MAD choosing the steps (158 atoms): 285 s on 16 vCPUs (AMD EPYC)."]}